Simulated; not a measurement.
{"formula": "Ca2Nb2O7", "space_group": "C2/m", "property": "spin–orbit splittings at the band edges", "method": {"name": "r²SCAN with spin–orbit coupling", "program": "dft", "known_error": "In our tests on 11 semiconductors with no atom heavier than tellurium, r²SCAN's split-off energies were typically 5% under the measured ones (in Carrier and Wei, arXiv:cond-mat/0403409), while its gaps are usually too narrow, and its spin splittings have had only one test against measurement (Sakano et al., arXiv:1205.3005)."}, "notes": ["The bands, and so the gap, were made self-consistent with spin–orbit coupling, with no atom moved.", "The crystal has an inversion, which with time reversal keeps every level twofold, so no band's spins are split.", "Coordinates of k are in the reciprocal axes of the conventional cell.", "The remaining notes are on the crystal's structure and ground state.", "In a wide-gap oxide of Ti, V, Nb, Ta, Mo or W, the gap in r²SCAN is typically 0 to 15% below the measured edge of absorption, by our tests."], "structure": {"cell": {"a": 6.793, "b": 9.64, "c": 5.471, "beta": 101.02}, "sites": [["Ca", "4g", 0, 0.312, 0], ["Nb", "4i", 0.2532, 0, 0.3938], ["O", "2c", 0, 0, 0.5], ["O", "4i", 0.4321, 0, 0.7093], ["O", "8j", 0.2298, 0.1592, 0.2078]], "relaxed_in": "r²SCAN", "starting_structure": "a calculated one from the Alexandria database"}, "values": {"r²SCAN_gap_without_the_coupling_eV": 4.6, "r²SCAN_gap_with_the_coupling_eV": 4.59, "valence_top_at": "zone-boundary point k = (0, 1, 0.5)", "conduction_bottom_at": "near k = (0.47, 0, 0.41)", "valence_spin_splitting_meV": 0, "valence_spin_splitting_coefficient_α_eV_Å": 0, "conduction_spin_splitting_meV": 0, "conduction_spin_splitting_coefficient_α_eV_Å": 0}, "measured": ["Measured on Ca2Nb2O7 (phase not stated): band gap 4.3 eV (powder)."], "ground_state": {"method": "r²SCAN", "program": "dft", "energy_above_hull_meV_per_atom": 30, "magnetic_order": "none"}, "notes_on_the_results": {"notes": ["Without the coupling, neither edge is a threefold level that lies clear of the other bands, so no split-off energy is given.", "The remaining notes are on the crystal's structure and ground state.", "The crystal lies 30 meV per atom above another structure of this formula, in space group Pna2_1."]}, "run_times": {"this_property": ["r²SCAN+SOC single point with band energies (11 atoms, 60 k-points, with a search for the band edges over many further k-points): 11 s on 16 vCPUs (AMD EPYC)."]}}